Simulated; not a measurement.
{"formula": "Mg3VRh4", "space_group": "P4/mmm", "property": "magnetic ground state among collinear orders", "method": {"name": "r²SCAN", "program": "dft", "known_error": "On metals of V to Ni other than oxides and halides in our tests, it told rightly whether a magnet has a net moment or is an antiferromagnet in 82 of 96, made strong magnets' net moments 14% too large on average, and gave moments to 13 of 22 that have no magnetic order. Its competing phases and elements may have used one too. Put on one zero, their energies agreed within 0.13 meV per atom in nine of ten, but about one magnetic run in fifty ended in another state."}, "notes": ["The moments are spins alone, and a site's is that within a sphere whose radius is about 0.4 of its atom's shortest bond.", "Plain r²SCAN's moments in the antiferromagnetic metals that we tested were about right where the measured ones are large, but 1 to 2 μB too high where those are about 2 μB or less. Plain r²SCAN also gives moments, small or large, to many metals that have no magnetic order."], "caution": "Some of these results are doubtful; see the notes after them.", "structure": {"cell": {"a": 3.052, "c": 12.381}, "sites": [["Mg", "1a", 0, 0, 0], ["Mg", "2g", 0, 0, 0.2477], ["V", "1b", 0, 0, 0.5], ["Rh", "2h", 0.5, 0.5, 0.126], ["Rh", "2h", 0.5, 0.5, 0.3854]], "relaxed_in": "r²SCAN", "starting_structure": "a calculated one from the Alexandria database"}, "values": {"magnetic_order": "antiferromagnetic", "kind_of_order_is_decided_in_this_method": false, "net_moment_μB_per_formula_unit": 0.0, "site_moments_μB": {"V": [0.56, -0.56]}, "list_of_orders": [{"order": "the ground state's order (spins opposed in none of the V–V pairs at 3.05 Å and all at 12.40 Å)", "energy_meV_per_magnetic_atom": -1.7}, {"order": "spins opposed in none of the V–V pairs at 3.05 Å and half at 12.40 Å", "energy_meV_per_magnetic_atom": -1.4}, {"order": "parallel spins", "energy_meV_per_magnetic_atom": 0}, {"order": "spins opposed in 1/4 of the V–V pairs at 3.05 Å and none at 12.40 Å", "energy_meV_per_magnetic_atom": 9.8}, {"order": "spins opposed in all of the V–V pairs at 3.05 Å and all at 12.40 Å (0.4 μB on V)", "energy_meV_per_magnetic_atom": 17.8}]}, "ground_state": {"method": "r²SCAN", "program": "dft", "energy_above_hull_meV_per_atom": 40}, "notes_on_the_results": {"notes": ["By their coarse meshes of k-points, the list's energies can be several meV off.", "Another structure of this formula, one built by analogy with a form of ThMg₃Rh₄, in space group R-3m, lies 36 meV per atom below the crystal.", "The magnetic order is undecided, since the lowest states are too close to rank with confidence. One of them has a net moment of 0.5 μB per formula unit, and the values are for another. Spins are parallel out to 12.21 Å, and opposed in all of the V–V pairs at 12.38 Å and in none at 12.58 Å. The spins form alternating (001) layers, 12.4 Å apart.", "This is the lowest state found from ten collinear starts. The list's distances and energies, per V, are from rougher runs with fewer k-points, on the structure relaxed from parallel spins. With the two compared states relaxed and with the full k-points, this state lies 3.0 meV per V below parallel spins. The list leaves out further states, from +19.8 up."]}}